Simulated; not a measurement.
{"material": "amorphous SiO₂ on 3C-SiC", "family": "amorphous insulators on silicon, germanium and other cubic channels", "design": {"channel": "3C-SiC", "host": "Si", "guest": null, "share": 0.5, "nitrogen": 0}, "what": "one periodic stack of amorphous SiO₂ and 3C-SiC(001), with two interfaces", "formula": "C60O82Si101", "method": "A stack is periodic, with two abrupt interfaces on 3C-SiC(001), and has no native oxide, interlayer, hydrogen or fixed charge. Both of the channel's faces end in Si. The insulator has just enough extra anions to take the electrons of the faces' cut bonds. The insulator was melted and quenched between the faces by the learned potential PET-MAD, with every mass set to 25 u, under restraints that keep the channel whole, its back bonds free of anions, the anions apart and the film unpolarised. Then r²SCAN relaxed it for up to about eight steps at one k-point, with the channel's inner planes held, and lined up the two sides by the potentials at their atoms. The insulator's edges are medians over 6 cells of the glass alone, which PET-MAD quenched and r²SCAN relaxed. They are from PBE0 with 1/ε∞ of exact exchange, in one snapshot of PET-MAD's zero-point and 300 K vibrations. The channel's edges are HSE06's at r²SCAN's lattice, with the valence edge raised as spin–orbit coupling raises r²SCAN's. The code is our DFT code, but for the channel's lattice and spin–orbit shift and the glass's ε∞, which are VASP's.", "check_against_measurements": {"summary": "This method failed its check, against internal photoemission from one group on 12 channels and photoemission from seven groups on silicon. Between channels, a change in the insulator's conduction edge over the channel's valence edge was 0.68 eV off (root mean square), where 0.5 was allowed and predicting no change gives 0.70. A change of insulator was 0.69 eV off for electrons, against 0.64, and 0.87 for holes, against 0.92. Without silica, both were about twice as far off as predicting no change. Against internal photoemission, the conduction edges of insulators other than silica lay 0.5 eV too low on silicon, on average, and 0.5 eV too high on germanium. Barriers for holes were 0.7 eV too high on average, and Al₂O₃'s and HfO₂'s on silicon 0.9 to 2.3 eV too high. Nine of the alloy channels weren't compared, SiGe among them. The channel's gap, which the barrier for electrons subtracts, is unchecked, as are the density, the permittivity and the bonds.", "properties": {}}, "caveats": ["The potential feels no long-range field, and it sets where the ions near the interface end up, and so the interface's dipole. Melting eight pairs again in r²SCAN moved their mean barriers by up to 0.7 eV, and the standard errors leave that out.", "A stack has a gap if r²SCAN gives it over 0.3 eV at its one k-point. The others are averaged in, and the mean is unsound if they are the majority.", "By our own rule, a cell is partly crystallised if its cations' strongest Bragg peak is over half a perfect crystal's. Glassy ones have 0.15 to 0.4 of it, and some lie between.", "The hybrid's gaps of these glasses can miss those of real films by about 2 eV either way. Silica's is 9.9 eV against a measured 8.9 (Afanas'ev and Stesmans, 2000)."], "against_photoemission": "In this design's mean, the insulator's conduction edge over the channel's valence edge is 0.31 eV below one group's measured value, and the barrier for holes is 1.24 eV above what follows from that group's gap of the insulator.", "this_stack": {"electron_barrier_ev": 3.759, "hole_barrier_ev": 3.85, "r2scan_gap_at_one_k_point_ev": 2.666}, "mean_of_all_stacks": {"electron_barrier_ev": 3.473, "hole_barrier_ev": 4.136, "percent_with_a_gap": 100.0}, "partly_crystallised": false, "strongest_bragg_peak_of_the_cations": 0.275, "mean_atom_of_the_channel_faces": {"bonds_to_insulator_anions": 2.0, "bonds_to_insulator_cations": 0.0, "bonds_along_the_face": 0.0, "share_with_under_four_bonds": 0.0}, "largest_force_left_ev_angstrom": 0.08, "quench_ps": 13.8, "structure_from_learned_potential": {"lattice_angstrom": [[8.708, 4.354, 0.0], [-4.354, 8.708, 0.0], [0.0, 0.0, 31.626]], "sites_fractional": [["Si", 0.9776, 0.9921, 0.4095], ["Si", 0.2579, 0.0951, 0.42], ["Si", 0.1669, 0.3965, 0.4096], ["Si", 0.5323, 0.5086, 0.4223], ["Si", 0.398, 0.7993, 0.4119], ["Si", 0.6936, 0.8956, 0.4101], ["Si", 0.6278, 0.196, 0.4159], ["Si", 0.8983, 0.2993, 0.4076], ["Si", 0.8178, 0.6047, 0.4097], ["Si", 0.1036, 0.7007, 0.4103], ["C", 0.2418, 0.2464, 0.3814], ["C", 0.344, 0.957, 0.3824], ["C", 0.4525, 0.6429, 0.382], ["C", 0.5501, 0.348, 0.3855], ["C", 0.6495, 0.0502, 0.3779], ["C", 0.7525, 0.7497, 0.3769], ["C", 0.8525, 0.4518, 0.3758], ["C", 0.9438, 0.1463, 0.3759], ["C", 0.0458, 0.8481, 0.377], ["C", 0.1451, 0.5501, 0.3758], ["Si", 0.0972, 0.1972, 0.3434], ["Si", 0.1984, 0.9015, 0.3446], ["Si", 0.3023, 0.5966, 0.345], ["Si", 0.3987, 0.299, 0.3476], ["Si", 0.4955, 0.0034, 0.3455], ["Si", 0.5994, 0.6976, 0.3446], ["Si", 0.6976, 0.4002, 0.3448], ["Si", 0.7961, 0.0984, 0.3424], ["Si", 0.8992, 0.7993, 0.3426], ["Si", 0.9992, 0.501, 0.3417], ["C", 0.15, 0.05, 0.3098], ["C", 0.45, 0.15, 0.3098], ["C", 0.35, 0.45, 0.3098], ["C", 0.65, 0.55, 0.3098], ["C", 0.55, 0.85, 0.3098], ["C", 0.85, 0.95, 0.3098], ["C", 0.75, 0.25, 0.3098], ["C", 0.05, 0.35, 0.3098], ["C", 0.95, 0.65, 0.3098], ["C", 0.25, 0.75, 0.3098], ["Si", 0.0, 0.0, 0.2753], ["Si", 0.3, 0.1, 0.2753], ["Si", 0.2, 0.4, 0.2753], ["Si", 0.5, 0.5, 0.2753], ["Si", 0.4, 0.8, 0.2753], ["Si", 0.7, 0.9, 0.2753], ["Si", 0.6, 0.2, 0.2753], ["Si", 0.9, 0.3, 0.2753], ["Si", 0.8, 0.6, 0.2753], ["Si", 0.1, 0.7, 0.2753], ["C", 0.25, 0.25, 0.2409], ["C", 0.35, 0.95, 0.2409], ["C", 0.45, 0.65, 0.2409], ["C", 0.55, 0.35, 0.2409], ["C", 0.65, 0.05, 0.2409], ["C", 0.75, 0.75, 0.2409], ["C", 0.85, 0.45, 0.2409], ["C", 0.95, 0.15, 0.2409], ["C", 0.05, 0.85, 0.2409], ["C", 0.15, 0.55, 0.2409], ["Si", 0.1, 0.2, 0.2065], ["Si", 0.2, 0.9, 0.2065], ["Si", 0.3, 0.6, 0.2065], ["Si", 0.4, 0.3, 0.2065], ["Si", 0.5, 1.0, 0.2065], ["Si", 0.6, 0.7, 0.2065], ["Si", 0.7, 0.4, 0.2065], ["Si", 0.8, 0.1, 0.2065], ["Si", 0.9, 0.8, 0.2065], ["Si", 1.0, 0.5, 0.2065], ["C", 0.15, 0.05, 0.1721], ["C", 0.45, 0.15, 0.1721], ["C", 0.35, 0.45, 0.1721], ["C", 0.65, 0.55, 0.1721], ["C", 0.55, 0.85, 0.1721], ["C", 0.85, 0.95, 0.1721], ["C", 0.75, 0.25, 0.1721], ["C", 0.05, 0.35, 0.1721], ["C", 0.95, 0.65, 0.1721], ["C", 0.25, 0.75, 0.1721], ["Si", 0.0, 0.0, 0.1377], ["Si", 0.3, 0.1, 0.1377], ["Si", 0.2, 0.4, 0.1377], ["Si", 0.5, 0.5, 0.1377], ["Si", 0.4, 0.8, 0.1377], ["Si", 0.7, 0.9, 0.1377], ["Si", 0.6, 0.2, 0.1377], ["Si", 0.9, 0.3, 0.1377], ["Si", 0.8, 0.6, 0.1377], ["Si", 0.1, 0.7, 0.1377], ["C", 0.25, 0.25, 0.1033], ["C", 0.35, 0.95, 0.1033], ["C", 0.45, 0.65, 0.1033], ["C", 0.55, 0.35, 0.1033], ["C", 0.65, 0.05, 0.1033], ["C", 0.75, 0.75, 0.1033], ["C", 0.85, 0.45, 0.1033], ["C", 0.95, 0.15, 0.1033], ["C", 0.05, 0.85, 0.1033], ["C", 0.15, 0.55, 0.1033], ["Si", 0.1019, 0.1971, 0.0691], ["Si", 0.2005, 0.9003, 0.0657], ["Si", 0.3004, 0.6015, 0.0693], ["Si", 0.3998, 0.2999, 0.0709], ["Si", 0.496, 0.0002, 0.0673], ["Si", 0.6012, 0.7023, 0.067], ["Si", 0.6999, 0.4032, 0.0705], ["Si", 0.8012, 0.1029, 0.0701], ["Si", 0.8995, 0.8022, 0.0672], ["Si", 0.997, 0.5014, 0.0706], ["C", 0.1559, 0.0516, 0.0287], ["C", 0.4469, 0.1557, 0.0349], ["C", 0.3524, 0.4487, 0.0378], ["C", 0.6523, 0.5486, 0.0343], ["C", 0.5465, 0.852, 0.0282], ["C", 0.8559, 0.9607, 0.0339], ["C", 0.7486, 0.2547, 0.0377], ["C", 0.0491, 0.3506, 0.0388], ["C", 0.9428, 0.6452, 0.0338], ["C", 0.2479, 0.747, 0.0307], ["Si", 0.9978, 0.0263, 0.9939], ["Si", 0.3046, 0.1325, 0.9955], ["Si", 0.1987, 0.4015, 0.0071], ["Si", 0.5016, 0.4904, 0.0034], ["Si", 0.3984, 0.7702, 0.9923], ["Si", 0.6981, 0.9396, 0.0007], ["Si", 0.598, 0.2146, 0.004], ["Si", 0.9002, 0.3028, 0.006], ["Si", 0.7994, 0.5766, 0.9962], ["Si", 0.0975, 0.6694, 0.0004], ["O", 0.31, 0.1446, 0.4666], ["Si", 0.3296, 0.8189, 0.7009], ["O", 0.7298, 0.0863, 0.5293], ["Si", 0.3217, 0.4767, 0.4914], ["O", 0.8877, 0.4961, 0.7168], ["Si", 0.1933, 0.6484, 0.5585], ["O", 0.0125, 0.1846, 0.848], ["O", 0.8221, 0.4449, 0.5882], ["O", 0.7418, 0.1682, 0.8302], ["O", 0.6437, 0.6734, 0.8406], ["O", 0.2139, 0.0846, 0.547], ["O", 0.0385, 0.5894, 0.5654], ["Si", 0.3988, 0.4665, 0.6145], ["O", 0.14, 0.1891, 0.6778], ["O", 0.2763, 0.3468, 0.5207], ["O", 0.3581, 0.4324, 0.7602], ["Si", 0.3046, 0.8366, 0.8963], ["Si", 0.0962, 0.299, 0.8747], ["O", 0.606, 0.6975, 0.7635], ["O", 0.7226, 0.8346, 0.5545], ["O", 0.1616, 0.5321, 0.9788], ["O", 0.6095, 0.8145, 0.6425], ["O", 0.0217, 0.7256, 0.9595], ["O", 0.8599, 0.433, 0.9777], ["O", 0.7671, 0.7356, 0.7013], ["O", 0.4013, 0.7543, 0.8636], ["O", 0.9305, 0.075, 0.7763], ["O", 0.7874, 0.1854, 0.7144], ["Si", 0.7504, 0.7733, 0.924], ["O", 0.508, 0.1704, 0.8766], ["O", 0.2461, 0.2467, 0.8882], ["O", 0.3248, 0.3316, 0.6334], ["O", 0.9697, 0.9725, 0.5539], ["O", 0.9603, 0.6515, 0.4354], ["O", 0.9624, 0.99, 0.696], ["Si", 0.5777, 0.0818, 0.5075], ["O", 0.377, 0.0969, 0.9499], ["O", 0.614, 0.8316, 0.9026], ["O", 0.6859, 0.5602, 0.4377], ["O", 0.338, 0.8075, 0.6492], ["O", 0.5433, 0.4285, 0.5909], ["Si", 0.1258, 0.9666, 0.573], ["O", 0.234, 0.273, 0.9777], ["O", 0.0588, 0.3826, 0.6234], ["O", 0.4519, 0.5788, 0.6492], ["O", 0.4696, 0.1802, 0.5312], ["O", 0.6117, 0.4458, 0.7894], ["Si", 0.5019, 0.3466, 0.7651], ["O", 0.2208, 0.9444, 0.7046], ["Si", 0.6269, 0.9784, 0.6309], ["O", 0.4557, 0.6217, 0.9754], ["Si", 0.3097, 0.1828, 0.5173], ["O", 0.9424, 0.6184, 0.6435], ["O", 0.5843, 0.0671, 0.6716], ["O", 0.5687, 0.953, 0.8292], ["O", 0.5489, 0.3516, 0.9773], ["O", 0.7391, 0.6323, 0.9508], ["O", 0.1094, 0.0356, 0.4376], ["Si", 0.9399, 0.4869, 0.7658], ["O", 0.5709, 0.1217, 0.458], ["O", 0.6445, 0.0809, 0.9776], ["O", 0.4772, 0.7293, 0.5771], ["O", 0.1485, 0.7907, 0.8892], ["Si", 0.6786, 0.5967, 0.7966], ["O", 0.5246, 0.9865, 0.5902], ["O", 0.2795, 0.6809, 0.7257], ["O", 0.6881, 0.2762, 0.6418], ["O", 0.4777, 0.4869, 0.4719], ["O", 0.5469, 0.3023, 0.717], ["Si", 0.9681, 0.5092, 0.6047], ["O", 0.2506, 0.4633, 0.4465], ["Si", 0.895, 0.1934, 0.8107], ["O", 0.5497, 0.8431, 0.4337], ["O", 0.3419, 0.8298, 0.9472], ["Si", 0.6495, 0.213, 0.6874], ["Si", 0.1109, 0.0255, 0.6745], ["O", 0.2482, 0.7519, 0.4347], ["Si", 0.3632, 0.1329, 0.8995], ["O", 0.8363, 0.9452, 0.4356], ["Si", 0.6432, 0.8094, 0.7281], ["Si", 0.0239, 0.8269, 0.9199], ["Si", 0.2367, 0.5232, 0.7372], ["Si", 0.8074, 0.9791, 0.5619], ["O", 0.7689, 0.2586, 0.4366], ["O", 0.04, 0.4409, 0.8841], ["O", 0.779, 0.0145, 0.612], ["Si", 0.4699, 0.7313, 0.6294], ["O", 0.0309, 0.3419, 0.4352], ["O", 0.513, 0.9248, 0.5118], ["O", 0.9412, 0.1741, 0.9768], ["O", 0.1178, 0.9906, 0.6239], ["O", 0.9125, 0.3381, 0.7866], ["O", 0.7256, 0.9454, 0.7428], ["Si", 0.5571, 0.8073, 0.8549], ["Si", 0.175, 0.3361, 0.6573], ["O", 0.7001, 0.5281, 0.656], ["O", 0.4858, 0.8524, 0.7158], ["Si", 0.5802, 0.123, 0.8318], ["O", 0.1021, 0.5249, 0.768], ["O", 0.4987, 0.2051, 0.7938], ["Si", 0.8553, 0.0438, 0.7316], ["O", 0.2817, 0.554, 0.5906], ["O", 0.7805, 0.8764, 0.9621], ["O", 0.1896, 0.8143, 0.5639], ["O", 0.2636, 0.6145, 0.5132], ["O", 0.8437, 0.5922, 0.7923], ["Si", 0.5558, 0.8593, 0.5566], ["O", 0.0437, 0.9704, 0.9465], ["Si", 0.8266, 0.5979, 0.6805], ["O", 0.8834, 0.7977, 0.8941], ["O", 0.1891, 0.4489, 0.6941], ["O", 0.3106, 0.992, 0.8793], ["Si", 0.6875, 0.4202, 0.6173]]}, "structure_after_r2scan": {"lattice_angstrom": [[8.708, 4.354, 0.0], [-4.354, 8.708, 0.0], [0.0, 0.0, 31.626]], "sites_fractional": [["Si", 0.9802, 0.9931, 0.4095], ["Si", 0.262, 0.0936, 0.42], ["Si", 0.1691, 0.3979, 0.4109], ["Si", 0.5349, 0.5051, 0.4205], ["Si", 0.3991, 0.7985, 0.4118], ["Si", 0.6953, 0.8959, 0.41], ["Si", 0.6303, 0.1944, 0.4159], ["Si", 0.8996, 0.2998, 0.4071], ["Si", 0.8185, 0.6047, 0.4095], ["Si", 0.1041, 0.7005, 0.4104], ["C", 0.2445, 0.2476, 0.3823], ["C", 0.345, 0.9564, 0.3822], ["C", 0.4532, 0.6418, 0.3818], ["C", 0.5519, 0.3459, 0.3849], ["C", 0.6504, 0.0498, 0.3778], ["C", 0.7532, 0.7498, 0.3769], ["C", 0.8536, 0.4523, 0.3756], ["C", 0.9448, 0.1462, 0.3758], ["C", 0.0468, 0.8483, 0.3772], ["C", 0.1469, 0.5496, 0.3764], ["Si", 0.0986, 0.1978, 0.3439], ["Si", 0.199, 0.9015, 0.3447], ["Si", 0.3026, 0.5965, 0.3451], ["Si", 0.3996, 0.2988, 0.3476], ["Si", 0.4964, 0.0031, 0.3454], ["Si", 0.6001, 0.6977, 0.3447], ["Si", 0.6991, 0.3998, 0.3447], ["Si", 0.7971, 0.0985, 0.3425], ["Si", 0.8999, 0.7996, 0.3428], ["Si", 0.0005, 0.5012, 0.342], ["C", 0.15, 0.05, 0.3098], ["C", 0.45, 0.15, 0.3098], ["C", 0.35, 0.45, 0.3098], ["C", 0.65, 0.55, 0.3098], ["C", 0.55, 0.85, 0.3098], ["C", 0.85, 0.95, 0.3098], ["C", 0.75, 0.25, 0.3098], ["C", 0.05, 0.35, 0.3098], ["C", 0.95, 0.65, 0.3098], ["C", 0.25, 0.75, 0.3098], ["Si", 0.0, 0.0, 0.2753], ["Si", 0.3, 0.1, 0.2753], ["Si", 0.2, 0.4, 0.2753], ["Si", 0.5, 0.5, 0.2753], ["Si", 0.4, 0.8, 0.2753], ["Si", 0.7, 0.9, 0.2753], ["Si", 0.6, 0.2, 0.2753], ["Si", 0.9, 0.3, 0.2753], ["Si", 0.8, 0.6, 0.2753], ["Si", 0.1, 0.7, 0.2753], ["C", 0.25, 0.25, 0.2409], ["C", 0.35, 0.95, 0.2409], ["C", 0.45, 0.65, 0.2409], ["C", 0.55, 0.35, 0.2409], ["C", 0.65, 0.05, 0.2409], ["C", 0.75, 0.75, 0.2409], ["C", 0.85, 0.45, 0.2409], ["C", 0.95, 0.15, 0.2409], ["C", 0.05, 0.85, 0.2409], ["C", 0.15, 0.55, 0.2409], ["Si", 0.1, 0.2, 0.2065], ["Si", 0.2, 0.9, 0.2065], ["Si", 0.3, 0.6, 0.2065], ["Si", 0.4, 0.3, 0.2065], ["Si", 0.5, 1.0, 0.2065], ["Si", 0.6, 0.7, 0.2065], ["Si", 0.7, 0.4, 0.2065], ["Si", 0.8, 0.1, 0.2065], ["Si", 0.9, 0.8, 0.2065], ["Si", 1.0, 0.5, 0.2065], ["C", 0.15, 0.05, 0.1721], ["C", 0.45, 0.15, 0.1721], ["C", 0.35, 0.45, 0.1721], ["C", 0.65, 0.55, 0.1721], ["C", 0.55, 0.85, 0.1721], ["C", 0.85, 0.95, 0.1721], ["C", 0.75, 0.25, 0.1721], ["C", 0.05, 0.35, 0.1721], ["C", 0.95, 0.65, 0.1721], ["C", 0.25, 0.75, 0.1721], ["Si", 0.0, 0.0, 0.1377], ["Si", 0.3, 0.1, 0.1377], ["Si", 0.2, 0.4, 0.1377], ["Si", 0.5, 0.5, 0.1377], ["Si", 0.4, 0.8, 0.1377], ["Si", 0.7, 0.9, 0.1377], ["Si", 0.6, 0.2, 0.1377], ["Si", 0.9, 0.3, 0.1377], ["Si", 0.8, 0.6, 0.1377], ["Si", 0.1, 0.7, 0.1377], ["C", 0.25, 0.25, 0.1033], ["C", 0.35, 0.95, 0.1033], ["C", 0.45, 0.65, 0.1033], ["C", 0.55, 0.35, 0.1033], ["C", 0.65, 0.05, 0.1033], ["C", 0.75, 0.75, 0.1033], ["C", 0.85, 0.45, 0.1033], ["C", 0.95, 0.15, 0.1033], ["C", 0.05, 0.85, 0.1033], ["C", 0.15, 0.55, 0.1033], ["Si", 0.1021, 0.1971, 0.0689], ["Si", 0.201, 0.8997, 0.0657], ["Si", 0.3007, 0.6009, 0.0691], ["Si", 0.3997, 0.2999, 0.0707], ["Si", 0.4967, 0.0001, 0.0673], ["Si", 0.6013, 0.7019, 0.0669], ["Si", 0.7003, 0.4027, 0.0705], ["Si", 0.8017, 0.1022, 0.07], ["Si", 0.8998, 0.802, 0.0672], ["Si", 0.9973, 0.5009, 0.0704], ["C", 0.1569, 0.0505, 0.0287], ["C", 0.4474, 0.1556, 0.0352], ["C", 0.3522, 0.448, 0.0376], ["C", 0.6527, 0.5481, 0.0344], ["C", 0.5476, 0.8517, 0.0282], ["C", 0.8569, 0.9596, 0.0339], ["C", 0.7491, 0.2541, 0.0379], ["C", 0.0495, 0.3502, 0.0387], ["C", 0.9438, 0.6456, 0.0336], ["C", 0.2494, 0.7465, 0.0308], ["Si", 0.9993, 0.0262, 0.9937], ["Si", 0.306, 0.1312, 0.996], ["Si", 0.1988, 0.4002, 0.0067], ["Si", 0.502, 0.4899, 0.0036], ["Si", 0.4003, 0.77, 0.9926], ["Si", 0.6996, 0.9388, 0.0007], ["Si", 0.5985, 0.2141, 0.0043], ["Si", 0.9003, 0.3021, 0.006], ["Si", 0.8007, 0.5756, 0.9969], ["Si", 0.0995, 0.6698, 0.0006], ["O", 0.3214, 0.1336, 0.467], ["Si", 0.3614, 0.8103, 0.7036], ["O", 0.7525, 0.0812, 0.53], ["Si", 0.3305, 0.4686, 0.4919], ["O", 0.9136, 0.4922, 0.7212], ["Si", 0.2246, 0.6407, 0.5619], ["O", 0.0302, 0.1802, 0.8523], ["O", 0.8575, 0.4331, 0.5916], ["O", 0.7619, 0.158, 0.8316], ["O", 0.6524, 0.6699, 0.8393], ["O", 0.238, 0.0754, 0.5489], ["O", 0.0716, 0.578, 0.5688], ["Si", 0.4338, 0.4601, 0.6174], ["O", 0.1767, 0.181, 0.6811], ["O", 0.2921, 0.3372, 0.5214], ["O", 0.3856, 0.4262, 0.7629], ["Si", 0.3123, 0.8355, 0.8959], ["Si", 0.1178, 0.2982, 0.8763], ["O", 0.6433, 0.6764, 0.7602], ["O", 0.7501, 0.8312, 0.5567], ["O", 0.16, 0.5311, 0.979], ["O", 0.6401, 0.8112, 0.6447], ["O", 0.0307, 0.7318, 0.9595], ["O", 0.859, 0.432, 0.9778], ["O", 0.8065, 0.7356, 0.7011], ["O", 0.408, 0.7505, 0.863], ["O", 0.9579, 0.0666, 0.7801], ["O", 0.8156, 0.1764, 0.7179], ["Si", 0.7578, 0.7736, 0.9244], ["O", 0.5292, 0.1611, 0.8789], ["O", 0.27, 0.2478, 0.8877], ["O", 0.3614, 0.3258, 0.6374], ["O", 0.9957, 0.9666, 0.5564], ["O", 0.9604, 0.6516, 0.4351], ["O", 0.9946, 0.9858, 0.6993], ["Si", 0.5991, 0.0754, 0.5082], ["O", 0.3817, 0.0946, 0.9508], ["O", 0.6202, 0.8258, 0.9023], ["O", 0.6856, 0.5605, 0.4369], ["O", 0.3691, 0.7983, 0.6519], ["O", 0.5782, 0.4216, 0.5938], ["Si", 0.1517, 0.959, 0.5756], ["O", 0.2353, 0.2712, 0.9776], ["O", 0.0951, 0.3698, 0.6259], ["O", 0.4869, 0.5729, 0.6518], ["O", 0.4881, 0.1717, 0.5316], ["O", 0.6395, 0.4348, 0.7925], ["Si", 0.5279, 0.3391, 0.7679], ["O", 0.2525, 0.9357, 0.7069], ["Si", 0.6542, 0.975, 0.6327], ["O", 0.457, 0.6213, 0.9757], ["Si", 0.3281, 0.1738, 0.5175], ["O", 0.9812, 0.6049, 0.6472], ["O", 0.6122, 0.0621, 0.6738], ["O", 0.5826, 0.9464, 0.829], ["O", 0.5496, 0.351, 0.9776], ["O", 0.7446, 0.6344, 0.9514], ["O", 0.1123, 0.0374, 0.4375], ["Si", 0.9669, 0.4799, 0.7701], ["O", 0.5856, 0.115, 0.459], ["O", 0.6449, 0.0803, 0.9782], ["O", 0.5078, 0.7232, 0.5796], ["O", 0.1543, 0.7967, 0.8881], ["Si", 0.7041, 0.5871, 0.7982], ["O", 0.5503, 0.9809, 0.5924], ["O", 0.3087, 0.6737, 0.7287], ["O", 0.7206, 0.2715, 0.646], ["O", 0.4798, 0.4713, 0.4689], ["O", 0.5757, 0.2952, 0.7201], ["Si", 0.0034, 0.4967, 0.6081], ["O", 0.2396, 0.4661, 0.4505], ["Si", 0.9172, 0.1855, 0.8139], ["O", 0.5502, 0.8436, 0.4332], ["O", 0.3462, 0.8285, 0.9468], ["Si", 0.6787, 0.206, 0.6908], ["Si", 0.1427, 0.0185, 0.6773], ["O", 0.2493, 0.7514, 0.4345], ["Si", 0.3801, 0.129, 0.9005], ["O", 0.8386, 0.9454, 0.4352], ["Si", 0.6778, 0.7997, 0.7284], ["Si", 0.031, 0.8308, 0.9196], ["Si", 0.2642, 0.5167, 0.7403], ["Si", 0.833, 0.9768, 0.5632], ["O", 0.7702, 0.2607, 0.4359], ["O", 0.0633, 0.4416, 0.8838], ["O", 0.8041, 0.0145, 0.6131], ["Si", 0.5022, 0.7253, 0.6318], ["O", 0.0314, 0.3405, 0.4347], ["O", 0.5393, 0.917, 0.5137], ["O", 0.9414, 0.1736, 0.977], ["O", 0.1458, 0.9841, 0.6266], ["O", 0.9394, 0.3286, 0.7891], ["O", 0.7566, 0.9352, 0.7452], ["Si", 0.5648, 0.8014, 0.8548], ["Si", 0.2106, 0.3279, 0.6605], ["O", 0.7349, 0.5241, 0.6583], ["O", 0.5179, 0.8436, 0.7183], ["Si", 0.5995, 0.1149, 0.8338], ["O", 0.1294, 0.518, 0.771], ["O", 0.5185, 0.1984, 0.7962], ["Si", 0.8857, 0.0357, 0.735], ["O", 0.3162, 0.5463, 0.5933], ["O", 0.783, 0.8805, 0.9614], ["O", 0.2167, 0.8064, 0.5677], ["O", 0.2912, 0.6085, 0.5162], ["O", 0.8702, 0.5822, 0.7977], ["Si", 0.5833, 0.8542, 0.5586], ["O", 0.0475, 0.9749, 0.9457], ["Si", 0.8617, 0.5919, 0.6832], ["O", 0.8899, 0.7981, 0.8942], ["O", 0.2185, 0.4424, 0.6969], ["O", 0.3265, 0.9906, 0.8789], ["Si", 0.7218, 0.4134, 0.6205]]}, "definitions": "The barrier for holes is the channel's valence edge less the insulator's, and that for electrons is the insulator's conduction edge less the channel's. By our own rule, the glass's valence edge passes over one filled level for every 20 anions, which in oxides usually puts it 0.2 to 0.7 eV under the highest, and with nitrogen can put it further. Its conduction edge passes over up to as many empty levels that are spread over fewer than ten atoms.", "run_times": ["r²SCAN and HSE06 on the channel's crystal in our DFT code (8 atoms): 9 s on 16 vCPUs (AMD EPYC).", "melt, quench and vibrations of the glass with PET-MAD, 6 runs (117 atoms): 2,438 to 2,602 s each on 4 vCPUs (AMD EPYC).", "r²SCAN relaxation of the glass in our DFT code, 6 runs (117 atoms): 114 to 294 s each on 16 vCPUs (AMD EPYC, Intel Xeon).", "levels of the glass in our DFT code, once with HSE06 and twice with dielectric-dependent PBE0, 6 runs (117 atoms): 205 to 374 s each on 16 vCPUs (AMD EPYC, Intel Xeon).", "melt and quench of the insulator on the channel with PET-MAD, 10 runs (243 atoms): 647 to 1,453 s each on 16 vCPUs (AMD EPYC, Intel Xeon).", "r²SCAN relaxation of the stack in our DFT code, 10 runs (243 atoms): 64 to 118 s each on 16 vCPUs (AMD EPYC, Intel Xeon)."]}